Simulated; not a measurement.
{"formula": "NbVZn4", "space_group": "F-43m", "property": "magnetic ground state among collinear orders", "method": {"name": "r²SCAN", "program": "dft", "known_error": "On metals of V to Ni other than oxides and halides in our tests, it told rightly whether a magnet has a net moment or is an antiferromagnet in 82 of 96, made strong magnets' net moments 14% too large on average, and gave moments to 13 of 22 that have no magnetic order. Its competing phases and elements may have used any of our builds. Put on one zero, their energies agreed within 0.13 meV per atom in nine of ten, but about one magnetic run in fifty ended in another state."}, "notes": ["The moments are spins alone, and a site's is that within a sphere whose radius is about 0.4 of its atom's shortest bond.", "Moments that are too large can reverse the polarisation's sign, as they do in iron.", "In our tests r²SCAN made most magnetic metals' net moments too large, a few by over half. A weak moment can be several times too large, and even a large one may not be real."], "caution": "Some of these results are doubtful; see the notes after them.", "values": {"magnetic_order": "ferrimagnetic", "kind_of_order_is_decided_in_this_method": true, "net_moment_μB_per_formula_unit": 0.73, "magnetisation_T": 0.099, "site_moments_μB": {"Nb": -0.65, "V": 1.53}, "spin_polarisation_at_fermi_level_percent": -55, "list_of_orders": [{"order": "the ground state's order (spins opposed in all of the Nb–V pairs at 3.03 Å, none of the Nb–Nb pairs at 4.95 Å and none of the V–V pairs at 4.95 Å)", "energy_meV_per_magnetic_atom": 0}, {"order": "spins opposed in 3/4 of the Nb–V pairs at 3.03 Å, none of the Nb–Nb pairs at 4.95 Å and half of the V–V pairs at 4.95 Å (0.4 μB on Nb)", "energy_meV_per_magnetic_atom": 14.1}, {"order": "spins opposed in 3/4 of the Nb–V pairs at 3.03 Å, half of the Nb–Nb pairs at 4.95 Å and half of the V–V pairs at 4.95 Å (0.2 μB on Nb and 1.2 μB on V)", "energy_meV_per_magnetic_atom": 27}]}, "structure": {"cell": {"a": 6.994}, "sites": [["Nb", "4a", 0, 0, 0], ["V", "4c", 0.25, 0.25, 0.25], ["Zn", "16e", 0.6247, 0.6247, 0.6247]], "relaxed_in": "r²SCAN", "starting_structure": "a calculated one from the Alexandria database"}, "ground_state": {"method": "r²SCAN", "program": "dft", "energy_above_hull_meV_per_atom": 60}, "notes_on_the_results": {"notes": ["By their coarse meshes of k-points, the list's energies can be several meV off.", "The polarisation is averaged over about 0.1 eV, and is negative since it favours the minority spin.", "This is the lowest state found from eight collinear starts. The list's distances and energies, per V, are from rougher runs with fewer k-points, on the structure relaxed from parallel spins. Some spins of a parallel start turned over by themselves, so there is no relaxed parallel state to compare with. The list leaves out further states, from +28 up."]}}